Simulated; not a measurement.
{"formula": "Cu3VTe3S", "space_group": "R3m", "property": "point defect", "of": {"defect": "N on S's site"}, "method": {"name": "HSE06 supercell at one k-point, with the atoms held where r²SCAN left them after a search in PBEsol, and corrected for its size", "program": "VASP 6.6.1, with our DFT code for the band gap and the permittivities, our DFT code for the step to the valence-band top, and pydefect 0.10.1 for the correction", "known_error": "Only two deep acceptors' levels were checked, which were 0.06 and 0.13 eV deeper than measured. Any check of this hybrid's levels against measurement, here or in the notes, used r²SCAN's step from the supercell's highest filled level to the valence-band top. None was repeated with the hybrid's own step, which is used here. That step is calculated in our DFT code, and is taken to be the same in VASP."}, "notes": ["Charges from +3 to −1 were calculated, in a supercell of 48 atoms whose images lie 9.9 Å apart. There, at one mean-value k-point, away from Γ, VASP relaxed 17 defect structures with PBEsol, and then, with r²SCAN, the best at each charge that the defect held. A relaxation stops, often at its first step in the second functional, once it is predicted to gain under 4 meV more in the first or 8 meV in the second, and that gain is counted. One that runs out of steps may have up to 50 meV left. The size correction (after Kumagai and Oba) uses a static permittivity of 9.6 to 10.3 by axis.", "Only the nearest neighbours are listed, so longer bonds may be left out.", "The remaining notes are on the crystal's structure and ground state.", "r²SCAN puts Cu's and Ag's filled d levels too high, so such a compound's gap is typically 0.6 to 1.1 eV too narrow, and can close."], "caution": "Some of these results are doubtful; see the notes after them.", "structure": {"cell": {"a": 8.055, "c": 10.308}, "sites": [["Cu", "9b", 0.1599, 0.8401, 0], ["V", "3a", 0, 0, 0.1677], ["Te", "9b", 0.1727, 0.8273, 0.2496], ["S", "3a", 0, 0, 0.9538]], "relaxed_in": "r²SCAN", "starting_structure": "a calculated one, made by putting other elements into a structure from the Materials Project or the Crystallography Open Database and relaxing it with the learned potential PET-OMat"}, "values": {"host_band_gap_eV": 1.05, "stable_charges": [0, -1], "transition_levels": [{"charges": "0/-1", "above_valence_band_eV": null, "below_conduction_band_eV": null}]}, "ground_state": {"method": "r²SCAN", "program": "our DFT code", "energy_above_hull_meV_per_atom": 3, "magnetic_order": "none"}, "notes_on_the_results": {"notes": ["VASP then ran HSE06 on three of the defect's structures and on the perfect cell, with the atoms held. Those are the states that were stable in r²SCAN or might become so, and the hybrid hasn't tested any other charge. The valence-band top is the perfect cell's highest level, moved by HSE06's own step from its k-point to the true top, and the gap of 1.0 eV is HSE06's by our DFT code. These values leave out spin–orbit coupling, which narrows the ground state's gap by 0.04 eV. The step from the perfect cell's highest filled level to the valence-band top is 0.36 eV, by two HSE06 runs in our DFT code on r²SCAN's structures: the perfect supercell at its one k-point, and the crystal's own cell on a k-mesh. Having only one k-point shifts that level, usually downwards through the exact exchange, and counting the step from it cancels that error.", "A carrier is widely spread in the hybrid. In so small a cell its exchange with itself and the size correction then make its level too deep, so that isn't settled. In our tests such acceptors came out 0.15 to 0.35 eV deeper than measured.", "As the Fermi level rises through the gap, the defect's charge goes from 0 to −1. (0/−1) isn't settled, and came out 0.09 eV above the valence-band top and 0.95 eV below the conduction-band bottom. No positive state was found to be stable in the gap (though the crossing (+1/0) lies only 0.23 eV inside the valence band).", "At a charge of −1, it has 1 V at 1.74 Å and 3 Cu at 2.02 Å, where S had 1 V at 2.20 Å and 3 Cu at 2.28 Å, and lies 0.5 Å off the site. At a charge of 0, with one unpaired electron, it has 1 V at 1.74 Å and 3 Cu at 2.01 Å, where S had 1 V at 2.20 Å and 3 Cu at 2.28 Å, and lies 0.5 Å off the site.", "At a charge of −1, HSE06 leaves a force of 1.4 eV/Å, net of any in the perfect cell, on an atom, so that state might gain up to some tenths of an eV by relaxing. At a charge of 0 a carrier has a wide orbital, which in so small a cell gains up to 0.11 eV too much by exchange with itself, so it may be bound that much less."]}, "run_times": {"this_property": ["Our DFT code, HSE06 single point with band energies (8 atoms, 108 k-points, bands at 5 k-points): 1.9 min on 16 vCPUs (Intel Xeon).", "Our DFT code, HSE06 single point (8 atoms, 108 k-points): 52 s on 16 vCPUs (Intel Xeon).", "Our DFT code, r²SCAN single point with band energies (8 atoms, 108 k-points, bands at 4 k-points): 13 s on 4 vCPUs (Intel Xeon).", "Our DFT code, r²SCAN DFPT Γ-point phonons, permittivity and Born charges with their ground state (8 atoms, 112 k-points, 250-point k-mesh for the density and further k-points of its own for the field's response): 66 s on 16 vCPUs (AMD EPYC).", "pydefect, finite-size charge corrections, 23 runs: 2 to 4 s each on 4 vCPUs, summing to 70 s.", "Our DFT code, HSE06 single point of the perfect supercell for the step to the valence-band top (48 atoms, 1 k-point): 48 s on 16 vCPUs (Intel Xeon).", "Our DFT code, HSE06 single point with band edges for the step to the valence-band top (8 atoms, 125 k-points): 27 s on 16 vCPUs (Intel Xeon).", "Its runs, timed or not, include those on the perfect crystal, and the semilocal search for the defect's structures."]}}